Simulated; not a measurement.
{"series": "A metal's adatom takes a ligand from the terrace and desorbs (the metal and its face: Rh on Rh(111); the atoms of that element that it already has: 1; its other ligands, which are O atoms: 0; the atoms of that element on the cell's terrace: 1)", "what_changes": "the element that it takes", "about": "These values are gathered from the members' own records, and the series may have further members that aren't given here. A pair of members is compared in the methods that have both. The methods disagree on it if two put it in opposite orders, each by more than any stated margin, and it's otherwise too close to tell if one is within that margin. Signs are counted likewise. A percentage is null where the mean size is within the margin. Agreement between methods doesn't show that they're right.", "quantities": [{"quantity": "the barrier to the ligand's uptake, from the lowest earlier minimum, in eV", "methods_and_checks": ["Plane-wave PAW DFT on slabs in the DFT code, with no zero-point terms. A learned potential proposed the structures, r²SCAN+rVV10 converged them, and any other method is a single point on those. This sort of step hasn't been checked against measurements. In a related check of 14 measured bonds of H, O, Cl and I atoms to metals, r²SCAN+rVV10 overbound by a mean 12% (28% in the four with a halogen), where RPBE erred by 5%. The methods' agreement is therefore also counted without them. Each member's path starts from just one arrangement. So a difference of several tenths of an eV, or as much as a barrier itself, may only reflect the side from which the ligand comes, or a missed path."], "members": [{"member": "F", "note": "Its own record lists a doubt. The barrier counts from before a move of 2.7 Å to the path's start, whose own saddle wasn't located. ", "r²SCAN+rVV10": 0.2, "RPBE": 0.1}, {"member": "Cl", "note": "Its own record lists a doubt. Its saddle is very loose, or another motion's. The barrier's saddle is that of the approach across the terrace, with the new bond's atoms still 4.1 Å apart. The new bond forms over another saddle than the barrier's, which r²SCAN+rVV10 puts at +0.10 eV from the surface before the step.", "r²SCAN+rVV10": 0.16, "rev-vdW-DF2": 0.18, "RPBE": 0.19}, {"member": "Br", "note": "Its own record lists a doubt. Its saddle is very loose, or another motion's. The barrier's saddle is that of the approach across the terrace, with the new bond's atoms still 3.8 Å apart.", "r²SCAN+rVV10": 0.12, "rev-vdW-DF2": 0.16, "RPBE": 0.18}]}, {"quantity": "the reaction energy of the ligand's uptake, to the lowest adsorbed product found, in eV", "methods_and_checks": ["Plane-wave PAW DFT on slabs in the DFT code, with no zero-point terms. A learned potential proposed the structures, r²SCAN+rVV10 converged them, and any other method is a single point on those. This sort of step hasn't been checked against measurements. In a related check of 14 measured bonds of H, O, Cl and I atoms to metals, r²SCAN+rVV10 overbound by a mean 12% (28% in the four with a halogen), where RPBE erred by 5%. The methods' agreement is therefore also counted without them."], "members": [{"member": "F", "note": "Its own record lists a doubt.", "r²SCAN+rVV10": -0.37, "rev-vdW-DF2": -0.24}, {"member": "Cl", "note": "Its own record lists a doubt.", "r²SCAN+rVV10": -0.2, "RPBE": -0.29}, {"member": "Br", "note": "Its own record lists a doubt.", "r²SCAN+rVV10": -0.21, "rev-vdW-DF2": -0.23, "RPBE": -0.23}]}, {"quantity": "the desorption energy of the lowest adsorbed product found, in eV", "methods_and_checks": ["Plane-wave PAW DFT on slabs in the DFT code, with no zero-point terms. A learned potential proposed the structures, r²SCAN+rVV10 converged them, and any other method is a single point on those. This sort of step hasn't been checked against measurements. In a related check of 14 measured bonds of H, O, Cl and I atoms to metals, r²SCAN+rVV10 overbound by a mean 12% (28% in the four with a halogen), where RPBE erred by 5%. The methods' agreement is therefore also counted without them."], "members": [{"member": "F", "note": "Its own record lists a doubt.", "r²SCAN+rVV10": 3.57, "rev-vdW-DF2": 3.32, "RPBE": 2.1}, {"member": "Cl", "note": "Its own record lists a doubt.", "r²SCAN+rVV10": 4.56, "rev-vdW-DF2": 4.36, "RPBE": 2.84}, {"member": "Br", "note": "Its own record lists a doubt.", "r²SCAN+rVV10": 5.01, "rev-vdW-DF2": 4.82, "RPBE": 3.11}], "agreement": {"margin": 0.03, "all methods but RPBE": {"on_each_member's_sign": {"agree": 3, "disagree": 0}, "on_each_pair's_order": {"agree": 3, "disagree": 0}}, "all methods": {"on_each_member's_sign": {"agree": 3, "disagree": 0}, "on_each_pair's_order": {"agree": 3, "disagree": 0}}, "rev-vdW-DF2 against r²SCAN+rVV10": {"on_each_member's_sign": {"agree": 3, "disagree": 0}, "on_each_pair's_order": {"agree": 3, "disagree": 0}, "mean_difference": -0.213, "mean_absolute_difference_as_percent_of_the_mean_size": 4.9, "mean_absolute_difference_in_changes_between_members_as_percent_of_their_mean_size": 4.2}, "RPBE against r²SCAN+rVV10": {"on_each_member's_sign": {"agree": 3, "disagree": 0}, "on_each_pair's_order": {"agree": 3, "disagree": 0}, "mean_difference": -1.7, "mean_absolute_difference_as_percent_of_the_mean_size": 38.7, "mean_absolute_difference_in_changes_between_members_as_percent_of_their_mean_size": 29.9}}}, {"quantity": "the reaction energy, to the product in the gas, in eV", "methods_and_checks": ["Plane-wave PAW DFT on slabs in the DFT code, with no zero-point terms. A learned potential proposed the structures, r²SCAN+rVV10 converged them, and any other method is a single point on those. This sort of step hasn't been checked against measurements. In a related check of 14 measured bonds of H, O, Cl and I atoms to metals, r²SCAN+rVV10 overbound by a mean 12% (28% in the four with a halogen), where RPBE erred by 5%. The methods' agreement is therefore also counted without them."], "members": [{"member": "F", "note": "Its own record lists a doubt.", "r²SCAN+rVV10": 3.2, "rev-vdW-DF2": 3.08, "RPBE": 1.96}, {"member": "Cl", "note": "Its own record lists a doubt.", "r²SCAN+rVV10": 4.37, "rev-vdW-DF2": 4.19, "RPBE": 2.55}, {"member": "Br", "note": "Its own record lists a doubt.", "r²SCAN+rVV10": 4.8, "rev-vdW-DF2": 4.6, "RPBE": 2.88}], "agreement": {"margin": 0.03, "all methods but RPBE": {"on_each_member's_sign": {"agree": 3, "disagree": 0}, "on_each_pair's_order": {"agree": 3, "disagree": 0}}, "all methods": {"on_each_member's_sign": {"agree": 3, "disagree": 0}, "on_each_pair's_order": {"agree": 3, "disagree": 0}}, "rev-vdW-DF2 against r²SCAN+rVV10": {"on_each_member's_sign": {"agree": 3, "disagree": 0}, "on_each_pair's_order": {"agree": 3, "disagree": 0}, "mean_difference": -0.167, "mean_absolute_difference_as_percent_of_the_mean_size": 4.0, "mean_absolute_difference_in_changes_between_members_as_percent_of_their_mean_size": 5.0}, "RPBE against r²SCAN+rVV10": {"on_each_member's_sign": {"agree": 3, "disagree": 0}, "on_each_pair's_order": {"agree": 3, "disagree": 0}, "mean_difference": -1.66, "mean_absolute_difference_as_percent_of_the_mean_size": 40.3, "mean_absolute_difference_in_changes_between_members_as_percent_of_their_mean_size": 42.5}}}]}